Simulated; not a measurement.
{"formula": "Sc3Mg3Rh2", "space_group": "P-62m", "property": "surface energy and work function", "of": {"face": "(1 1 -2 0)", "terminations": ["Mg, with 2 Sc at 0.13 Å beneath it as cut", "2 Mg, with 2 Rh at 0.87 Å beneath it as cut"]}, "method": {"name": "r²SCAN on a slab", "program": "dft", "known_error": "In our r²SCAN tests, work functions were 0.2 eV too low on average and up to 0.7 (37 faces of 16 crystals), and five elements' mean surface energies within 21% of measurement; compounds' are untested."}, "notes": ["The surface stress is rough: in our test on one face of a metal, it went from 0.8 to 1.9 N/m with the mesh and the thickness.", "The cut breaks 23.8 Sc–Mg (3.03 to 3.22 Å), 9.5 Mg–Rh (2.97 Å) and 9.5 Sc–Rh (2.76 Å) bonds per nm², for the two new faces together.", "The slab's two sides differ, so its energy and stress are their means, and any pair of numbers is in the order of the terminations.", "The slab is bare and stoichiometric. A learned potential (PET-OMat) chose its cut and starting positions, from which r²SCAN relaxed it, with its middle held. A reconstruction may have been missed, and no other thickness was tried."], "values": {"mean_surface_energy_J_per_m2": 1.26, "work_function_eV": [3.34, 3.55], "mean_tensile_surface_stress_averaged_over_directions_N_per_m": 0.6, "outer_atoms_move_out_from_slab_middle_A": [{"Mg": 0.11}, {"Mg": 0.07}]}, "structure": {"cell": {"a": 7.532, "c": 3.219}, "sites": [["Sc", "3f", 0.4271, 0, 0], ["Mg", "3g", 0.7687, 0, 0.5], ["Rh", "2d", "1/3", "2/3", 0.5]], "relaxed_in": "r²SCAN", "starting_structure": "a calculated one from the Alexandria database", "slab": {"atoms": 24, "thickness_A": 11.3, "surface_cell": {"a": 3.22, "b": 13.04, "gamma": 90.0}}}, "ground_state": {"method": "r²SCAN", "program": "dft", "energy_above_hull_meV_per_atom": 61, "magnetic_order": "none"}, "notes_on_the_results": {"notes": ["Another cut of this face gives 1.29 J/m², as the mean of its two sides."]}, "run_times": {"this_property": ["The learned potential PET-OMat, first guess at the structure, which DFT may not use (8 atoms): 6 s on 4 vCPUs (AMD EPYC).", "The learned potential PET-OMat, screening and relaxations of candidate slabs, 3 runs (at most 112 atoms): from 48 s (1 face) to 2.7 min (8 faces) on 16 vCPUs (AMD EPYC), summing to 4.5 min.", "r²SCAN relaxation in a fixed cell, 5 runs (cell with vacuum): from 47 s (24 atoms, 36 k-points, 5 steps) to 7.8 min (64 atoms, 15 k-points, 13 steps) on 16 vCPUs (Intel Xeon), summing to 13 min.", "r²SCAN single point, 8 runs: from 31 s (16 atoms, 720 k-points) to 3.4 min (64 atoms, 40 k-points, cell with vacuum) on 16 vCPUs, summing to 11 min.", "r²SCAN single point, 2 runs (8 atoms): 61 s (1,344 k-points) and 3.5 min (1,530 k-points) on 4 vCPUs (Intel Xeon).", "Together these used 8.0 vCPU-hours.", "These runs were for 5 cuts of its faces together."]}}